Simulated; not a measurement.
{"formula": "CuGaSe2", "space_group": "I-42d", "property": "doping limits", "method": {"name": "r²SCAN supercells of the charged native defects, at one k-point, corrected for their size, and set against HSE06's band edges, with the energies of some that come near setting a limit from a larger supercell of 128 atoms", "program": "VASP 6.6.1, with our DFT code for the band edges and the permittivity, and pydefect 0.10.1 for the correction", "known_error": "Where two crystals' limits differed by 0.75 eV or more, the one with the lower value had reached the higher measured carrier density in 26 of 26 p-type pairs, mostly against three oxides, and 36 of 47 n-type ones, and in wide gaps the limits can be too hopeful by 0.7 eV or more."}, "notes": ["The limits are from vacancies of Cu, Ga and Se; interstitial Cu, Ga and Se; the antisites Se on Cu, Se on Ga, Cu on Se, Ga on Se, Ga on Cu and Cu on Ga. Net charges are in brackets, with any spin. With its electrons paired, each is taken at its usual charges, or, if it has none, at growing charges of both signs, up to one that is too great for it, and beyond 4 only as far as its ions' full charges lead. Unpaired electrons are tried where one of those states has a level for them. A listed state needn't be the defect's stable one anywhere in the gap, and at a high charge may include carriers that the host traps beside it. The supercell has 48 atoms, and its images lie 10.5 Å apart. There, at one mean-value k-point, away from Γ, VASP relaxed 64 defect structures with PBEsol, and then, with r²SCAN, each defect's best at each charge that it held. A relaxation stops, often at its first step in the second functional, once it is predicted to gain under 4 meV more in the first or 8 meV in the second, and that gain is counted. One that runs out of steps may have up to 50 meV left. The size correction (after Kumagai and Oba) uses a static permittivity of 11.7 to 12.5 by axis.", "A limit is the Fermi level at which the first of these native defects costs nothing, and says nothing of whether a dopant dissolves or is shallow.", "The remaining notes are on the crystal's structure and ground state.", "r²SCAN puts Cu's and Ag's filled d levels too high, so such a compound's gap is typically 0.6 to 1.1 eV too narrow, and can close."], "structure": {"cell": {"a": 5.608, "c": 11.099}, "sites": [["Cu", "4a", 0, 0, 0], ["Ga", "4b", 0, 0, 0.5], ["Se", "8d", 0.2464, 0.25, 0.125]], "relaxed_in": "r²SCAN", "starting_structure": "a measured one from the Crystallography Open Database"}, "values": {"host_band_gap_eV": 1.35, "p_type_limit_above_valence_band_eV": -0.33, "n_type_limit_below_conduction_band_eV": 0.43, "growth_for_these_limits": "the best for each doping"}, "ground_state": {"method": "r²SCAN", "program": "our DFT code", "energy_above_hull_meV_per_atom": 0, "magnetic_order": "none"}, "notes_on_the_results": {"notes": ["Aligned by the mean electrostatic potential, HSE06's valence-band top lies 0.58 eV below r²SCAN's, and its conduction-band bottom 0.21 eV above r²SCAN's, whose gap is 0.56 eV with the supercell's settings. The chemical potentials are bounded by the crystal's competing phases, calculated in our DFT code with r²SCAN at 0 K. Any lower form of its own formula is ignored.", "With r²SCAN, VASP also relaxed the defects that come within 0.2 eV of setting a limit in a larger supercell, of 128 atoms whose images lie 15.8 Å apart, and corrected them likewise. That changed their energies by +0.03 eV for Ga on Cu (2+), +0.02 eV for the Cu vacancy (−), +0.03 eV for Cu on Ga (−, spin 1/2) and −0.02 eV for Cu on Ga (2−). The results include those changes, while the structures and the other defects' energies are the first cell's. The first cell alone gave a p-type limit of −0.31 eV and an n-type limit of 0.45 eV. In our tests, doubling the cell once more moved such defects' pinning levels by 0.03 eV on average, either way, and by 0.16 at most.", "p-type limit: −0.33 eV, counted from the valence-band top into the gap, and so inside the band. Only with the Fermi level there would Ga on Cu (2+) cost nothing. This is in the growth that favours p-type doping most, with chemical potentials, counted from the elements at 0 K, of −0.48 eV for Cu, −1.82 eV for Ga and 0.00 eV for Se, in equilibrium with elemental Se and solid Cu₂GaSe₃ from OQMD. The limit depends on how stable solid Cu₂GaSe₃ really is, for which only a predicted structure was used.", "In that growth, with the Fermi level at the valence-band top, the formation energies, in the order in which the donors would pin it, are 0.66 eV for Ga on Cu (2+), 3.31 eV for interstitial Ga (3+), 1.17 eV for Se on Ga (+), 1.21 eV for interstitial Cu (+), 2.56 eV for the Se vacancy (2+), 3.15 eV for interstitial Ga (2+, spin 1/2), 1.69 eV for Se on Cu (+), 1.82 eV for Ga on Cu (+, spin 1/2), 6.10 eV for Ga on Se (3+), 5.39 eV for Ga on Se (2+, spin 1/2), 2.97 eV for Cu on Se (+), 3.32 eV for interstitial Ga (+), 3.53 eV for the Se vacancy (+, spin 1/2) and 4.62 eV for Ga on Se (+, spin 1). Where a defect costs more at a greater charge, by these energies it never takes that charge with the Fermi level in the gap. Ga on Cu (2+) has 4 Se at 2.43 Å, where Cu had 4 Se at 2.41 Å.", "n-type limit: 0.43 eV, counted from the conduction-band bottom into the gap. With the Fermi level there, the Cu vacancy (−) and Cu on Ga (−, spin 1/2) cost nothing. This is in the growth that favours n-type doping most, with chemical potentials, counted from the elements at 0 K, of 0.00 eV for Cu, −1.18 eV for Ga and −0.56 eV for Se, in equilibrium with elemental Cu.", "In that growth, with the Fermi level at the conduction-band bottom, the formation energies, in the order in which the acceptors would pin it, are −0.43 eV for the Cu vacancy (−), −0.43 eV for Cu on Ga (−, spin 1/2), −0.70 eV for Cu on Ga (2−), 0.16 eV for the Ga vacancy (3−), 0.78 eV for the Ga vacancy (2−, spin 1/2), 4.30 eV for Cu on Se (4−, spin 1/2), 3.28 eV for Cu on Se (3−), 2.26 eV for the Se vacancy (2−), 3.09 eV for Cu on Se (2−, spin 1/2), 4.86 eV for Ga on Se (3−), 3.42 eV for interstitial Se (2−), 3.51 eV for Ga on Se (2−, spin 1/2), 2.04 eV for the Se vacancy (−, spin 1/2), 2.52 eV for Cu on Se (−), 3.06 eV for Ga on Se (−) and 3.66 eV for interstitial Se (−, spin 1/2). Where a defect costs more at a greater charge, by these energies it never takes that charge with the Fermi level in the gap. Around the Cu vacancy (−), its 4 nearest Se (at first 2.41 Å away) move about 0.1 Å inwards.", "Se on Cu (3+), Se on Cu (2+), Se on Ga (3+), Se on Ga (2+), Cu on Se (3+), Cu on Se (2+), Ga on Se (5+) and Ga on Se (4+) are left out, since each doesn't hold that charge here, and takes electrons from the valence band or from distant atoms. Whether a defect holds a charge was tested only in PBEsol or r²SCAN, so a state that is left out might be held with the Fermi level between r²SCAN's band edge and HSE06's. The p-type limit lies beyond r²SCAN's own band edge, so such a state could pin the Fermi level sooner. A hole or an electron in a wide orbital that is made of a band's own states is taken to move with that band's edge from r²SCAN to HSE06. The formation energies above include that change, which is 0.58 eV for Ga on Se (+, spin 1), 2.31 eV for Ga on Se (3+), 1.73 eV for Ga on Se (2+, spin 1/2), 0.58 eV for the Ga vacancy (2−, spin 1/2) and 0.42 eV for Ga on Se (3−)."]}, "run_times": {"this_property": ["Our DFT code, r²SCAN single point (8 atoms, 75 k-points): 12 s on 4 vCPUs (Intel Xeon).", "Our DFT code, HSE06 single point with band energies (8 atoms, 5×5×5 k-mesh, bands at 1 k-point): 2.5 min on 16 vCPUs (Intel Xeon).", "Our DFT code, r²SCAN single point with band energies (8 atoms, 5×5×5 k-mesh, bands at 4 k-points): 17 s on 4 vCPUs (Intel Xeon).", "Our DFT code, r²SCAN DFPT Γ-point phonons, permittivity and Born charges with their ground state (8 atoms, 245 k-points, 245-point k-mesh for the density and further k-points of its own for the field's response): 2.4 min on 16 vCPUs (Intel Xeon).", "pydefect, finite-size charge corrections, 100 runs: 1 to 3 s each on 4 vCPUs, summing to 3.8 min.", "Its runs, timed or not, include those on the perfect crystal, and any on an element, but not those behind its hull of competing phases."]}}